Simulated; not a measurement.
{"series": "Capture at the levels of Ge_Si–S_O in α-quartz SiO₂", "what_changes": "the charge", "about": "These values are gathered from the members' own records, and the series may have further members that aren't given here. A pair of members is compared in the methods that have both. The methods disagree on it if two put it in opposite orders, each by more than any stated margin, and it's otherwise too close to tell if one is within that margin. Signs are counted likewise. A percentage is null where the mean size is within the margin. Agreement between methods doesn't show that they're right.", "quantities": [{"quantity": "the level above the valence band, in eV", "methods_and_checks": ["DFT, in supercells of 120 to 224 sites, with the screened hybrid HSE06, r²SCAN with 1/ε∞ of exact exchange (DD-r²SCAN), the middle-range hybrid HISS and plain r²SCAN. Each has its own band edges and its own curves, along the line between the two charges' minima. A small v is a vacancy. HSE06's levels passed their lab check, missing 55 measured ones, mostly in Si, Ge and GaN, by 0.13 eV on average (10% of the gap), while HISS's and r²SCAN's failed it. HSE06's differences within a host missed by 0.14 eV, nearly their own mean size, its only three in oxides were about 0.4 eV too shallow, and no gate oxide or silicon nitride was checked."], "members": [{"member": "(+3/+2)", "note": "+2 is never the stable charge. Its own record has further notes. In Ge_Si–S_O(+3), Ge has left its site. In Ge_Si–S_O(+3), S has left its site. In Ge_Si–S_O(+2), Ge has left its site. In Ge_Si–S_O(+2), S has left its site. Its +3 is a form that was reached from a neighbouring charge, 0.31 eV (4% of the gap) under the search's, and other members may have such a form uncounted. The search for starts, in HSE06 or r²SCAN, met a state well under its own lowest Ge_Si–S_O(+2), at this charge or another, in which the host had rearranged further or another defect had formed. That state wasn't taken as a start.", "HSE06": 0.94, "DD-r²SCAN": 2.61, "HISS": 1.58}, {"member": "(+1/0)", "note": "Its own record has further notes.", "HSE06": 1.35, "DD-r²SCAN": 2.98, "HISS": 1.98, "r²SCAN": 0.59}, {"member": "(0/-1)", "note": "-1 is never the stable charge. Its own record has further notes. The search for starts, in HSE06 or r²SCAN, met a state well under its own lowest Ge_Si–S_O(-1), at this charge or another, in which the host had rearranged further or another defect had formed. That state wasn't taken as a start.", "HSE06": 6.84, "DD-r²SCAN": 8.67, "HISS": 7.71, "r²SCAN": 5.83}, {"member": "(-1/-2)", "note": "-1 is never the stable charge. Its own record has further notes. In Ge_Si–S_O(-2), S has left its site. Its -2 is a form that was reached from a neighbouring charge, 0.31 eV (4% of the gap) under the search's, and other members may have such a form uncounted. The search for starts, in HSE06 or r²SCAN, met a state well under its own lowest Ge_Si–S_O(-1), at this charge or another, in which the host had rearranged further or another defect had formed. That state wasn't taken as a start. The search for starts, in HSE06 or r²SCAN, met a state well under its own lowest Ge_Si–S_O(-2), at this charge or another, in which the host had rearranged further or another defect had formed. That state wasn't taken as a start.", "HSE06": 6.58, "DD-r²SCAN": 8.47, "HISS": 7.37, "r²SCAN": 5.7}]}, {"quantity": "the mean of the two charges' relaxation energies, in eV", "methods_and_checks": ["DFT, in supercells of 120 to 224 sites, with the screened hybrid HSE06, r²SCAN with 1/ε∞ of exact exchange (DD-r²SCAN), the middle-range hybrid HISS and plain r²SCAN. Each has its own band edges and its own curves, along the line between the two charges' minima. A small v is a vacancy. These missed their lab check: 20 in HSE06, mostly in GaN, were too large by 0.17 eV on average (53% of their mean), as an offset and not a factor, though changes within a host were good to 28%."], "members": [{"member": "(+3/+2)", "note": "+2 is never the stable charge. Its own record has further notes. In Ge_Si–S_O(+3), Ge has left its site. In Ge_Si–S_O(+3), S has left its site. In Ge_Si–S_O(+2), Ge has left its site. In Ge_Si–S_O(+2), S has left its site. Its +3 is a form that was reached from a neighbouring charge, 0.31 eV (4% of the gap) under the search's, and other members may have such a form uncounted. HSE06's, HISS's and r²SCAN's rest on an extended curve."}, {"member": "(+1/0)", "note": "Its own record has further notes. r²SCAN's rests on an extended curve.", "HSE06": 1.05, "DD-r²SCAN": 1.15, "HISS": 1.13, "r²SCAN": 0.92}, {"member": "(0/-1)", "note": "-1 is never the stable charge. Its own record has further notes. HSE06's, DD-r²SCAN's, HISS's and r²SCAN's rest on an extended curve.", "HSE06": 2.28, "DD-r²SCAN": 2.48, "HISS": 2.52}, {"member": "(-1/-2)", "note": "-1 is never the stable charge. Its own record has further notes. In Ge_Si–S_O(-2), S has left its site. Its -2 is a form that was reached from a neighbouring charge, 0.31 eV (4% of the gap) under the search's, and other members may have such a form uncounted.", "HSE06": 1.8, "HISS": 1.9, "r²SCAN": 1.7}]}, {"quantity": "the classical barrier to capturing an electron, in eV, where the level is in the gap and the curves give one under 2.5", "methods_and_checks": ["DFT, in supercells of 120 to 224 sites, with the screened hybrid HSE06, r²SCAN with 1/ε∞ of exact exchange (DD-r²SCAN), the middle-range hybrid HISS and plain r²SCAN. Each has its own band edges and its own curves, along the line between the two charges' minima. A small v is a vacancy. These missed their lab check: half of 16 in HSE06 were 0.12 to 2.3 eV where the measured activation energy is under 0.09, so a high one doesn't show that the real capture is slow."], "members": [{"member": "(+3/+2)", "note": "+2 is never the stable charge. Its own record has further notes. In Ge_Si–S_O(+3), Ge has left its site. In Ge_Si–S_O(+3), S has left its site. In Ge_Si–S_O(+2), Ge has left its site. In Ge_Si–S_O(+2), S has left its site. Its +3 is a form that was reached from a neighbouring charge, 0.31 eV (4% of the gap) under the search's, and other members may have such a form uncounted. HSE06's is over 2.5."}, {"member": "(+1/0)", "note": "Its own record has further notes. HSE06's is over 2.5."}, {"member": "(0/-1)", "note": "-1 is never the stable charge. Its own record has further notes. HSE06's, DD-r²SCAN's, HISS's and r²SCAN's rest on an extended curve.", "DD-r²SCAN": 0.05}, {"member": "(-1/-2)", "note": "-1 is never the stable charge. Its own record has further notes. In Ge_Si–S_O(-2), S has left its site. Its -2 is a form that was reached from a neighbouring charge, 0.31 eV (4% of the gap) under the search's, and other members may have such a form uncounted.", "HSE06": 0.07, "DD-r²SCAN": 0.01, "HISS": 0.02}]}, {"quantity": "the classical barrier to capturing a hole, in eV, where the level is in the gap and the curves give one under 2.5", "methods_and_checks": ["DFT, in supercells of 120 to 224 sites, with the screened hybrid HSE06, r²SCAN with 1/ε∞ of exact exchange (DD-r²SCAN), the middle-range hybrid HISS and plain r²SCAN. Each has its own band edges and its own curves, along the line between the two charges' minima. A small v is a vacancy. These missed their lab check: half of 16 in HSE06 were 0.12 to 2.3 eV where the measured activation energy is under 0.09, so a high one doesn't show that the real capture is slow."], "members": [{"member": "(+3/+2)", "note": "+2 is never the stable charge. Its own record has further notes. In Ge_Si–S_O(+3), Ge has left its site. In Ge_Si–S_O(+3), S has left its site. In Ge_Si–S_O(+2), Ge has left its site. In Ge_Si–S_O(+2), S has left its site. Its +3 is a form that was reached from a neighbouring charge, 0.31 eV (4% of the gap) under the search's, and other members may have such a form uncounted."}, {"member": "(+1/0)", "note": "Its own record has further notes. r²SCAN's rests on an extended curve.", "HSE06": 0.04, "r²SCAN": 0.02}, {"member": "(0/-1)", "note": "-1 is never the stable charge. Its own record has further notes. HSE06's is over 2.5."}, {"member": "(-1/-2)", "note": "-1 is never the stable charge. Its own record has further notes. In Ge_Si–S_O(-2), S has left its site. Its -2 is a form that was reached from a neighbouring charge, 0.31 eV (4% of the gap) under the search's, and other members may have such a form uncounted. HSE06's is over 2.5."}]}]}